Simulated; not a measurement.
{"formula": "Cs3Ca2PuO6", "space_group": "C2/m", "property": "magnetic ground state among collinear orders", "method": {"name": "r²SCAN", "program": "dft", "known_error": "On compounds of Ce, Yb and the actinides in our tests, it told rightly whether a magnet has a net moment or is an antiferromagnet in 29 of 41, and gave moments to 30 of 43 that have no magnetic order."}, "notes": ["The moments are spins alone, and a site's is that within a sphere whose radius is about 0.4 of its atom's shortest bond.", "A label such as O1 counts that element's sites, in the structure's order.", "The values with spin–orbit coupling rest on a further run, with no atom moved and the spins started along c. All the others leave it out. A small change in an actinide's spin doesn't show that the coupling matters little.", "A partly filled 5f shell has several states in r²SCAN, and a calculation can end in one that is up to 0.1 eV per atom above the lowest, with another gap and another ranking of the magnetic orders.", "The moments on plutonium are the spins alone, without the orbital moment, which opposes the spin and is usually as large or larger. The real moments on plutonium, and their order, may be quite different, or they may vanish.", "r²SCAN puts the filled 5f levels of plutonium too high and the empty ones too low, so the real gap may be much wider than r²SCAN's, as it was by 1.5 to 2 eV in our tests of three dioxides."], "caution": "Some of these results are doubtful; see the notes after them.", "values": {"magnetic_order": "ferromagnetic", "kind_of_order_is_decided_in_this_method": false, "net_moment_μB_per_formula_unit": 3.0, "magnetisation_T": 0.16, "site_moments_μB": {"Pu": 2.88, "O1": -0.05, "O2": -0.05}, "with_spin_orbit": {"sizes_of_spin_moments_μB": {"Pu": 2.7}, "net_spin_moment_μB_per_formula_unit": 2.85}, "without_it_on_the_same_k_points": {"sizes_of_spin_moments_μB": {"Pu": 2.88}, "net_spin_moment_μB_per_formula_unit": 3.0}, "list_of_orders": [{"order": "parallel spins", "energy_meV_per_magnetic_atom": 0}, {"order": "spins opposed in 2/3 of the Pu–Pu pairs at 6.16 Å and all at 7.10 Å", "energy_meV_per_magnetic_atom": 0.1}, {"order": "spins opposed in none of the Pu–Pu pairs at 6.16 Å and all at 7.10 Å", "energy_meV_per_magnetic_atom": 0.2}, {"order": "spins opposed in 2/3 of the Pu–Pu pairs at 6.16 Å and none at 7.10 Å", "energy_meV_per_magnetic_atom": 0.2}]}, "structure": {"cell": {"a": 6.156, "b": 10.66, "c": 7.103, "beta": 106.66}, "sites": [["Cs", "2a", 0, 0, 0], ["Cs", "4g", 0, 0.3305, 0], ["Ca", "4h", 0, 0.1665, 0.5], ["Pu", "2d", 0, 0.5, 0.5], ["O", "4i", 0.2546, 0, 0.6694], ["O", "8j", 0.2063, 0.3495, 0.6659]], "relaxed_in": "r²SCAN", "starting_structure": "a calculated one from the Alexandria database"}, "ground_state": {"method": "r²SCAN", "program": "dft", "energy_above_hull_meV_per_atom": 29}, "notes_on_the_results": {"notes": ["By their coarse meshes of k-points, the list's energies can be several meV off.", "The lowest orders that were compared lie within 1 meV per magnetic atom of each other, so in this method the crystal would order only below about 10 K, if at all, unless other pairs of spins couple more strongly.", "The magnetic order is undecided, since the lowest states are too close to rank with confidence. One of them has opposed spins and no net moment, and the values are for another.", "This is the lowest state found from seven collinear starts. The list's distances and energies, per Pu, are from rougher runs with fewer k-points, on the structure relaxed from parallel spins. With the full k-points, and relaxed only where that promised a gain, the best other state lies 0.1 meV per Pu higher. The gap depends on the order: in r²SCAN and on the same k-points, another state, with opposed spins and no net moment, has a gap that is 0.12 eV wider. The list leaves out the state without moments, which lies at +1800."]}}